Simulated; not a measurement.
{"formula": "NaTl2InF6", "space_group": "Fm-3m", "property": "electric field gradients and quadrupole couplings", "method": {"name": "r²SCAN", "program": "dft", "known_error": "In our tests on 74 crystals, 83 quadrupole couplings of various elements lay typically 10% from the measured ones, and within 25% four times in five, though small ones can be far off."}, "notes": ["The gradients are for atoms at rest. Vzz is the tensor's principal value of largest size.", "Spin–orbit coupling is left out, which can move the gradients at and beside Tl and In. In our tests it moved some heavy elements' by next to nothing, and Bi's in Bi₂Se₃ by over half.", "The remaining notes are on the crystal's structure and ground state.", "Without spin–orbit coupling, the gap in r²SCAN of a halide of Tl or Pb is typically about 10% too narrow.", "With spin–orbit coupling a gap in r²SCAN is usually too narrow, so it needn't be nearer the real one than the gap without."], "structure": {"cell": {"a": 8.649}, "sites": [["Na", "4a", 0, 0, 0], ["Tl", "8c", 0.25, 0.25, 0.25], ["In", "4b", 0.5, 0.5, 0.5], ["F", "24e", 0.2598, 0, 0]], "relaxed_in": "r²SCAN", "starting_structure": "a calculated one from the Materials Project"}, "values": {"sites": {"Na": {"Vzz_1e21_V_per_m2": 0.0}, "Tl": {"Vzz_1e21_V_per_m2": 0.0}, "In": {"Vzz_1e21_V_per_m2": 0.0}, "F": {"Vzz_1e21_V_per_m2": 6.27, "asymmetry": 0.0, "Vzz_axis": "along ⟨100⟩ (along its bonds to In and Na)"}}}, "ground_state": {"method": "r²SCAN", "program": "dft", "energy_above_hull_meV_per_atom": 0, "magnetic_order": "none"}, "notes_on_the_results": {"notes": ["Among the atoms of F, Vzz lies along 3 different directions.", "By Löwdin's projections, F's p orbital along the axis of Vzz holds 1.83 electrons, and the two across it 1.92 each on average. These counts move charge from anions to cations, so they compare only between sites with like neighbours, and to about 0.03 electron. In our tests an imbalance of under 0.2 electron followed the gradient poorly."]}, "run_times": {"this_property": ["r²SCAN single point with electric field gradients (10 atoms, 6×6×6 k-mesh): 10 s on 4 vCPUs (Intel Xeon).", "r²SCAN single point (10 atoms, 6×6×6 k-mesh): 10 s on 4 vCPUs (Intel Xeon).", "Together these used 80 vCPU-seconds."]}}